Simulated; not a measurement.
{"formula": "NaCdSbTe3", "space_group": "P2_1/m", "property": "electric field gradients and quadrupole couplings", "method": {"name": "r²SCAN+rVV10", "program": "dft", "known_error": "In our tests on 74 crystals, 83 quadrupole couplings of various elements lay typically 10% from the measured ones, and within 25% four times in five, though small ones can be far off."}, "notes": ["The gradients are for atoms at rest. Vzz is the tensor's principal value of largest size. A coupling is the size of eQVzz/h, for the isotope's tabulated quadrupole moment Q (Stone, IAEA, INDC(NDS)-0833, 2021). A site's number counts its element's sites in the structure's order.", "Spin–orbit coupling is left out, which can move the gradients at and beside Sb and Te. In our tests it moved some heavy elements' by next to nothing, and Bi's in Bi₂Se₃ by over half.", "The remaining notes are on the crystal's structure and ground state.", "The gap in r²SCAN+rVV10 is typically 20 to 30% too narrow, by our tests.", "With spin–orbit coupling a gap in r²SCAN+rVV10 is usually too narrow, so it needn't be nearer the real one than the gap without."], "caution": "Some of these results are doubtful; see the notes after them.", "structure": {"cell": {"a": 8.821, "b": 4.41, "c": 10.212, "beta": 102.1}, "sites": [["Na", "2e", 0.1975, 0.25, 0.2472], ["Cd", "2e", 0.0887, 0.25, 0.6034], ["Sb", "2e", 0.67, 0.25, 0.1306], ["Te", "2e", 0.0934, 0.25, 0.8797], ["Te", "2e", 0.5752, 0.25, 0.8458], ["Te", "2e", 0.752, 0.25, 0.4829]], "relaxed_in": "r²SCAN+rVV10", "starting_structure": "a calculated one from the Alexandria database"}, "values": {"sites": {"Na": {"Vzz_1e21_V_per_m2": -0.26, "asymmetry": 0.85, "isotope": "23Na", "quadrupole_coupling_size_MHz": 0.645, "highest_NQR_line_MHz": 0.359}, "Cd": {"Vzz_1e21_V_per_m2": -3.59, "asymmetry": 0.8}, "Sb": {"Vzz_1e21_V_per_m2": -7.78, "asymmetry": 0.05, "Vzz_axis": "towards a neighbouring Te", "isotope": "121Sb", "quadrupole_coupling_size_MHz": 102, "highest_NQR_line_MHz": 30.6}, "Te1": {"Vzz_1e21_V_per_m2": -10.3, "asymmetry": 0.42}, "Te2": {"Vzz_1e21_V_per_m2": 23.7, "asymmetry": 0.08}, "Te3": {"Vzz_1e21_V_per_m2": -11.6, "asymmetry": 0.83}}}, "ground_state": {"method": "r²SCAN+rVV10", "program": "dft", "energy_above_hull_meV_per_atom": 51, "magnetic_order": "none"}, "notes_on_the_results": {"notes": ["By Löwdin's projections, Sb's p orbital along the axis of Vzz holds 0.92 electrons, and the two across it 0.88 each on average. These counts move charge from anions to cations, so they compare only between sites with like neighbours, and to about 0.03 electron. In our tests an imbalance of under 0.2 electron followed the gradient poorly.", "Where the asymmetry is near 1, Vzz's sign and axis say little."]}, "run_times": {"this_property": ["r²SCAN+rVV10 single point with electric field gradients (12 atoms, 100 k-points): 17 s on 16 vCPUs (Intel Xeon).", "r²SCAN+rVV10 single point (12 atoms, 100 k-points): 23 s on 16 vCPUs (Intel Xeon).", "Together these used 11 vCPU-minutes."]}}